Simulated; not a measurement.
{"series": "Capture at the (+2/+1) level of Si_C in diamond, alone and with a neighbouring defect", "what_changes": "the neighbour", "about": "These values are gathered from the members' own records, and the series may have further members that aren't given here. A pair of members is compared in the methods that have both. The methods disagree on it if two put it in opposite orders, each by more than any stated margin, and it's otherwise too close to tell if one is within that margin. Signs are counted likewise. A percentage is null where the mean size is within the margin. Agreement between methods doesn't show that they're right.", "quantities": [{"quantity": "the level above the valence band, in eV", "methods_and_checks": ["DFT, in supercells of 120 to 224 sites, with the screened hybrid HSE06, r²SCAN with 1/ε∞ of exact exchange (DD-r²SCAN), the middle-range hybrid HISS and plain r²SCAN. Each has its own band edges and its own curves, along the line between the two charges' minima. A small v is a vacancy. HSE06's levels passed their lab check, missing 55 measured ones, mostly in Si, Ge and GaN, by 0.13 eV on average (10% of the gap), while HISS's and r²SCAN's failed it. HSE06's differences within a host missed by 0.14 eV, nearly their own mean size, its only three in oxides were about 0.4 eV too shallow, and no gate oxide or silicon nitride was checked."], "members": [{"member": "S_C–Si_C", "note": "Its own record has further notes.", "HSE06": 2.53, "DD-r²SCAN": 2.63, "HISS": 2.93, "r²SCAN": 1.99}, {"member": "Si_C–Sn_C", "note": "Its own record has further notes.", "HSE06": 1.19, "DD-r²SCAN": 1.35, "HISS": 1.45, "r²SCAN": 0.8}], "agreement": {"margin": 0.03, "all methods": {"on_each_member's_sign": {"agree": 2, "disagree": 0}, "on_each_pair's_order": {"agree": 1, "disagree": 0}}, "DD-r²SCAN against HSE06": {"on_each_member's_sign": {"agree": 2, "disagree": 0}, "on_each_pair's_order": {"agree": 1, "disagree": 0}, "mean_difference": 0.13, "mean_absolute_difference_as_percent_of_the_mean_size": 7.0, "mean_absolute_difference_in_changes_between_members_as_percent_of_their_mean_size": 4.5}, "HISS against HSE06": {"on_each_member's_sign": {"agree": 2, "disagree": 0}, "on_each_pair's_order": {"agree": 1, "disagree": 0}, "mean_difference": 0.33, "mean_absolute_difference_as_percent_of_the_mean_size": 17.7, "mean_absolute_difference_in_changes_between_members_as_percent_of_their_mean_size": 10.4}, "r²SCAN against HSE06": {"on_each_member's_sign": {"agree": 2, "disagree": 0}, "on_each_pair's_order": {"agree": 1, "disagree": 0}, "mean_difference": -0.465, "mean_absolute_difference_as_percent_of_the_mean_size": 25.0, "mean_absolute_difference_in_changes_between_members_as_percent_of_their_mean_size": 11.2}}}, {"quantity": "the mean of the two charges' relaxation energies, in eV", "methods_and_checks": ["DFT, in supercells of 120 to 224 sites, with the screened hybrid HSE06, r²SCAN with 1/ε∞ of exact exchange (DD-r²SCAN), the middle-range hybrid HISS and plain r²SCAN. Each has its own band edges and its own curves, along the line between the two charges' minima. A small v is a vacancy. These missed their lab check: 20 in HSE06, mostly in GaN, were too large by 0.17 eV on average (53% of their mean), as an offset and not a factor, though changes within a host were good to 28%."], "members": [{"member": "S_C–Si_C", "note": "Its own record has further notes.", "HSE06": 0.69, "DD-r²SCAN": 0.69, "HISS": 0.75, "r²SCAN": 0.62}, {"member": "Si_C–Sn_C", "note": "Its own record has further notes.", "HSE06": 1.02, "DD-r²SCAN": 1.08, "HISS": 1.16, "r²SCAN": 0.97}], "agreement": {"margin": 0.03, "all methods": {"on_each_member's_sign": {"agree": 2, "disagree": 0}, "on_each_pair's_order": {"agree": 1, "disagree": 0}}, "DD-r²SCAN against HSE06": {"on_each_member's_sign": {"agree": 2, "disagree": 0}, "on_each_pair's_order": {"agree": 1, "disagree": 0}, "mean_difference": 0.03, "mean_absolute_difference_as_percent_of_the_mean_size": 3.5, "mean_absolute_difference_in_changes_between_members_as_percent_of_their_mean_size": 18.2}, "HISS against HSE06": {"on_each_member's_sign": {"agree": 2, "disagree": 0}, "on_each_pair's_order": {"agree": 1, "disagree": 0}, "mean_difference": 0.1, "mean_absolute_difference_as_percent_of_the_mean_size": 11.7, "mean_absolute_difference_in_changes_between_members_as_percent_of_their_mean_size": 24.2}, "r²SCAN against HSE06": {"on_each_member's_sign": {"agree": 2, "disagree": 0}, "on_each_pair's_order": {"agree": 1, "disagree": 0}, "mean_difference": -0.06, "mean_absolute_difference_as_percent_of_the_mean_size": 7.0, "mean_absolute_difference_in_changes_between_members_as_percent_of_their_mean_size": 6.1}}}, {"quantity": "the classical barrier to capturing a hole, in eV, where the level is in the gap and the curves give one under 2.5", "methods_and_checks": ["DFT, in supercells of 120 to 224 sites, with the screened hybrid HSE06, r²SCAN with 1/ε∞ of exact exchange (DD-r²SCAN), the middle-range hybrid HISS and plain r²SCAN. Each has its own band edges and its own curves, along the line between the two charges' minima. A small v is a vacancy. These missed their lab check: half of 16 in HSE06 were 0.12 to 2.3 eV where the measured activation energy is under 0.09, so a high one doesn't show that the real capture is slow."], "members": [{"member": "S_C–Si_C", "note": "Its own record has further notes."}, {"member": "Si_C–Sn_C", "note": "Its own record has further notes.", "HSE06": 0.01, "DD-r²SCAN": 0.02, "HISS": 0.03, "r²SCAN": 0.02}]}]}